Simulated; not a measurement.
{"formula": "MoCr4Ir", "space_group": "F-43m", "property": "plasma frequency and Fermi velocity", "method": {"name": "r²SCAN", "program": "The DFT code and BoltzTraP2 26.3.1", "known_error": "In our tests on 28 metals, its plasma frequencies missed the measured ones by 13% in the median and were mostly too high, most of all in the magnets Fe and FeSn, at 1.7 and 2.6 times the measured."}, "notes": ["BoltzTraP2 interpolated the bands from 428 irreducible k-points. The sums over the Fermi surface are at 300 K, without spin–orbit coupling, averaged over magnetic domains. The plasma frequency is Drude's, unscreened. All electrons are taken to have one mean free path λ, which isn't calculated. Correlations that make electrons heavier are left out.", "These are the figures of the magnetic order that is given, and can change much with that order.", "The remaining notes are on the crystal's structure and ground state.", "r²SCAN puts the magnetic metals Cr, Fe and Co too low in energy beside many of their compounds, so one that has been made can seem unstable, most of all where that element is among its competing phases."], "caution": "The crystal's structure or ground state is in some doubt; see the notes after the results.", "values": {"plasma_frequency_eV": 3.52, "rms_fermi_velocity_1e5_m_per_s": 2.48, "resistivity_times_mean_free_path_1e-16_ohm_m2": 11.2}, "structure": {"cell": {"a": 6.696}, "sites": [["Mo", "4a", 0, 0, 0], ["Cr", "16e", 0.6265, 0.6265, 0.6265], ["Ir", "4c", 0.25, 0.25, 0.25]], "relaxed_in": "r²SCAN", "starting_structure": "a calculated one from the Alexandria database"}, "ground_state": {"method": "r²SCAN", "program": "dft", "energy_above_hull_meV_per_atom": 268, "magnetic_order": "antiferromagnetic", "kind_of_order_is_decided_in_this_method": false}, "notes_on_the_results": {"notes": ["On their own k-mesh, these sums have 0.96 states per eV and atom at the Fermi level.", "The remaining notes are on the crystal's structure and ground state.", "The magnetic order is undecided, since the lowest states are too close to rank with confidence. DFT often gives a metal weak moments that the real one lacks, so this one's may not be real.", "In its magnetic order, a distortion strains the crystal by up to 0.5%, which is averaged out in the structure that is given."]}, "run_times": {"this_property": ["r²SCAN single point with band energies, 3 runs (6 atoms, 11×11×11 k-mesh, spin-polarised): from 21 s (bands at 171 k-points) to 29 s (bands at 428 k-points) on 16 vCPUs (AMD EPYC), summing to 74 s.", "BoltzTraP2, band interpolation and Boltzmann transport, 2 runs (6 atoms, 10 bands): 7 s (171 irreducible k-points) and 10 s (428 irreducible k-points) on 4 vCPUs (Intel Xeon).", "Together these used 21 vCPU-minutes."]}}